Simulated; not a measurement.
{"series": "Responses to fields and strains: Hf0.5Zr0.5O2 with 2n Y on cation sites and n anion vacancies, in a cell of 32 formula units, as a (111) film at +2% strain", "what_changes": "the number n", "about": "These values are gathered from the members' own records, and the series may have further members that aren't given here. A pair of members is compared in the methods that have both. The methods disagree on it if two put it in opposite orders, each by more than any stated margin, and it's otherwise too close to tell if one is within that margin. Signs are counted likewise. A percentage is null where the mean size is within the margin. Agreement between methods doesn't show that they're right.", "quantities": [{"quantity": "the polar phase's static permittivity normal to the film", "methods_and_checks": ["DFT, for one domain at 0 K, from structures that the learned potential PET-MAD proposed. Each functional has its own relaxations. Against measurements, the static permittivity of stress-free cells in r²SCAN+rVV10 had errors of −31 to +145% (8 values) in HfO2 and its alloys and −11 to +27% (6 values) in ZrO2 and its alloys."], "members": [{"member": "n = 0 (Hf16Zr16O64)", "r²SCAN+rVV10": 23.8, "r²SCAN": 24.7, "PBEsol": 25.2, "LDA": 23.6}, {"member": "n = 1 (Hf15Zr15Y2O63)", "r²SCAN+rVV10": 24.7, "r²SCAN": 25.7, "PBEsol": 26.3, "LDA": 25.0}, {"member": "n = 2 (Hf14Zr14Y4O62)", "note": "In every method the polar cell lies 28 to 30% of the way from the pure phase to the tetragonal phase, so its piezoelectric constants can be far from an undistorted one's. The polar phase's ions don't respond linearly to fields of ±1 MV/cm in r²SCAN+rVV10, so its linear values may hold only for much smaller ones.", "r²SCAN+rVV10": 27.8, "r²SCAN": 30.6, "PBEsol": 30.2}], "agreement": {"margin": 0.3, "all methods": {"on_each_member's_sign": {"agree": 3, "disagree": 0}, "on_each_pair's_order": {"agree": 3, "disagree": 0}}, "r²SCAN against r²SCAN+rVV10": {"on_each_member's_sign": {"agree": 3, "disagree": 0}, "on_each_pair's_order": {"agree": 3, "disagree": 0}, "mean_difference": 1.57, "mean_absolute_difference_as_percent_of_the_mean_size": 6.2, "mean_absolute_difference_in_changes_between_members_as_percent_of_their_mean_size": 47.5}, "PBEsol against r²SCAN+rVV10": {"on_each_member's_sign": {"agree": 3, "disagree": 0}, "on_each_pair's_order": {"agree": 3, "disagree": 0}, "mean_difference": 1.8, "mean_absolute_difference_as_percent_of_the_mean_size": 7.1, "mean_absolute_difference_in_changes_between_members_as_percent_of_their_mean_size": 25.0}, "LDA against r²SCAN+rVV10": {"on_each_member's_sign": {"agree": 2, "disagree": 0}, "on_each_pair's_order": {"agree": 1, "disagree": 0}, "mean_difference": 0.05, "mean_absolute_difference_as_percent_of_the_mean_size": 1.0, "mean_absolute_difference_in_changes_between_members_as_percent_of_their_mean_size": 55.6}}}, {"quantity": "the polar phase's e33, in C/m²", "methods_and_checks": ["DFT, for one domain at 0 K, from structures that the learned potential PET-MAD proposed. Each functional has its own relaxations. Signs are for an axis along the polarisation, as counted from the fluorite structure. This quantity wasn't checked against measurements in HfO2 or ZrO2."], "members": [{"member": "n = 0 (Hf16Zr16O64)", "r²SCAN+rVV10": -1.49, "r²SCAN": -1.49, "PBEsol": -1.42, "LDA": -1.47}, {"member": "n = 1 (Hf15Zr15Y2O63)", "r²SCAN+rVV10": -1.33, "r²SCAN": -1.33, "PBEsol": -1.23, "LDA": -1.25}, {"member": "n = 2 (Hf14Zr14Y4O62)", "note": "In every method the polar cell lies 28 to 30% of the way from the pure phase to the tetragonal phase, so its piezoelectric constants can be far from an undistorted one's. The polar phase's ions don't respond linearly to fields of ±1 MV/cm in r²SCAN+rVV10, so its linear values may hold only for much smaller ones.", "r²SCAN": -0.46, "PBEsol": -0.32}]}, {"quantity": "the polar phase's d33 with its plane clamped, in pm/V", "methods_and_checks": ["DFT, for one domain at 0 K, from structures that the learned potential PET-MAD proposed. Each functional has its own relaxations. Signs are for an axis along the polarisation, as counted from the fluorite structure. This quantity wasn't checked against measurements in HfO2 or ZrO2."], "members": [{"member": "n = 0 (Hf16Zr16O64)", "r²SCAN+rVV10": -1.32, "r²SCAN": -1.55, "PBEsol": -1.1, "LDA": -0.76}, {"member": "n = 1 (Hf15Zr15Y2O63)", "r²SCAN+rVV10": 0.12, "r²SCAN": 0.11, "PBEsol": 0.64, "LDA": 1.13}, {"member": "n = 2 (Hf14Zr14Y4O62)", "note": "In every method the polar cell lies 28 to 30% of the way from the pure phase to the tetragonal phase, so its piezoelectric constants can be far from an undistorted one's. The polar phase's ions don't respond linearly to fields of ±1 MV/cm in r²SCAN+rVV10, so its linear values may hold only for much smaller ones.", "r²SCAN": 6.08, "PBEsol": 4.1}]}, {"quantity": "the monoclinic phase's static permittivity normal to the film, with its long axis (when stress-free) at about 55° to the film's normal, its twofold axis at about 55° to the film's normal and the normal within its obtuse angle", "methods_and_checks": ["DFT, for one domain at 0 K, from structures that the learned potential PET-MAD proposed. Each functional has its own relaxations. Against measurements, the static permittivity of stress-free cells in r²SCAN+rVV10 had errors of −31 to +145% (8 values) in HfO2 and its alloys and −11 to +27% (6 values) in ZrO2 and its alloys."], "members": [{"member": "n = 0 (Hf16Zr16O64)", "r²SCAN+rVV10": 20.5, "r²SCAN": 20.9, "PBEsol": 21.3, "LDA": 20.2}, {"member": "n = 1 (Hf15Zr15Y2O63)", "r²SCAN+rVV10": 19.8, "r²SCAN": 20.1, "PBEsol": 20.6, "LDA": 19.5}, {"member": "n = 2 (Hf14Zr14Y4O62)", "r²SCAN+rVV10": 19.6, "r²SCAN": 20.0, "PBEsol": 20.4, "LDA": 19.3}], "agreement": {"margin": 0.2, "all methods": {"on_each_member's_sign": {"agree": 3, "disagree": 0}, "on_each_pair's_order": {"agree": 2, "disagree": 0, "too_close_to_tell": 1}}, "r²SCAN against r²SCAN+rVV10": {"on_each_member's_sign": {"agree": 3, "disagree": 0}, "on_each_pair's_order": {"agree": 2, "disagree": 0, "too_close_to_tell": 1}, "mean_difference": 0.367, "mean_absolute_difference_as_percent_of_the_mean_size": 1.8, "mean_absolute_difference_in_changes_between_members_as_percent_of_their_mean_size": 11.1}, "PBEsol against r²SCAN+rVV10": {"on_each_member's_sign": {"agree": 3, "disagree": 0}, "on_each_pair's_order": {"agree": 2, "disagree": 0, "too_close_to_tell": 1}, "mean_difference": 0.8, "mean_absolute_difference_as_percent_of_the_mean_size": 4.0, "mean_absolute_difference_in_changes_between_members_as_percent_of_their_mean_size": 0.0}, "LDA against r²SCAN+rVV10": {"on_each_member's_sign": {"agree": 3, "disagree": 0}, "on_each_pair's_order": {"agree": 2, "disagree": 0, "too_close_to_tell": 1}, "mean_difference": -0.3, "mean_absolute_difference_as_percent_of_the_mean_size": 1.5, "mean_absolute_difference_in_changes_between_members_as_percent_of_their_mean_size": 0.0}}}, {"quantity": "the tetragonal phase's static permittivity normal to the film, with its fourfold axis at about 55° to the film's normal", "methods_and_checks": ["DFT, for one domain at 0 K, from structures that the learned potential PET-MAD proposed. Each functional has its own relaxations. Against measurements, the static permittivity of stress-free cells in r²SCAN+rVV10 had errors of −31 to +145% (8 values) in HfO2 and its alloys and −11 to +27% (6 values) in ZrO2 and its alloys."], "members": [{"member": "n = 1 (Hf15Zr15Y2O63)", "note": "In every method the tetragonal cell has distorted with the cell's own period, and only 30 to 42% of the Hf and Zr that could have eight bonds keep them. That can halve its permittivity.", "r²SCAN+rVV10": 26.2, "r²SCAN": 29.0, "PBEsol": 28.0, "LDA": 24.6}, {"member": "n = 2 (Hf14Zr14Y4O62)", "note": "In every method the tetragonal cell has distorted with the cell's own period, and only 29 to 43% of the Hf and Zr that could have eight bonds keep them. That can halve its permittivity.", "r²SCAN+rVV10": 23.4, "r²SCAN": 24.2, "PBEsol": 25.0, "LDA": 23.5}], "agreement": {"margin": 0.2, "all methods": {"on_each_member's_sign": {"agree": 2, "disagree": 0}, "on_each_pair's_order": {"agree": 1, "disagree": 0}}, "r²SCAN against r²SCAN+rVV10": {"on_each_member's_sign": {"agree": 2, "disagree": 0}, "on_each_pair's_order": {"agree": 1, "disagree": 0}, "mean_difference": 1.8, "mean_absolute_difference_as_percent_of_the_mean_size": 7.3, "mean_absolute_difference_in_changes_between_members_as_percent_of_their_mean_size": 71.4}, "PBEsol against r²SCAN+rVV10": {"on_each_member's_sign": {"agree": 2, "disagree": 0}, "on_each_pair's_order": {"agree": 1, "disagree": 0}, "mean_difference": 1.7, "mean_absolute_difference_as_percent_of_the_mean_size": 6.9, "mean_absolute_difference_in_changes_between_members_as_percent_of_their_mean_size": 7.1}, "LDA against r²SCAN+rVV10": {"on_each_member's_sign": {"agree": 2, "disagree": 0}, "on_each_pair's_order": {"agree": 1, "disagree": 0}, "mean_difference": -0.75, "mean_absolute_difference_as_percent_of_the_mean_size": 3.4, "mean_absolute_difference_in_changes_between_members_as_percent_of_their_mean_size": 60.7}}}]}